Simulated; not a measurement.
{"guest": "O", "face": "Co(0001)", "about": "O on the face and between the atoms under it. That bears on whether it gathers at the face of a growing film of Co, or is buried in it.", "coverage": "2 O atoms in the cell, or 4.2 on each nm². One goes under the face while the others stay on their sites.", "method": "Plane-wave PAW DFT in VASP 6.6.1, with its usual datasets at 450 eV. rev-vdW-DF2 made the structures, from the proposals of the learned potential PET-MAD. RPBE, BEEF-vdW and r²SCAN+rVV10 are single points on those, with all lengths scaled to each one's own lattice. The face is an ideal one, in a small cell with no other defect, and energies are electronic unless they say otherwise. The slab is Co54, 10.0 Å thick with its lowest 18 atoms held, in a cell of 0.48 nm² by 23.5 Å. Its k-mesh is 3×3 for structures and 5×5 for energies, which are extrapolated from a Gaussian smearing of 0.2 eV, and have a dipole correction. The slab is a ferromagnet in every run, and rev-vdW-DF2's nonlocal term has its form for spin. Against rev-vdW-DF2's, lengths are +1.7% in RPBE, +1.2% in BEEF-vdW, -0.2% in r²SCAN+rVV10. A depth is measured from the surface that a ball of radius 4 Å traces as it rolls over the film's nuclei. An atom is on the face where that is negative, shallow down to 2.15 Å, and deep from there to 4.3 Å.", "search": "PET-MAD relaxed 64 layers on the lone atom's sites, and DFT 1 of them. The layer is the lowest whose atoms all stay apart and on the face. The atom that goes under is PET-MAD's most weakly bound, among those whose removal moves no other by over 0.9 Å, if there are any. PET-MAD relaxed 235 starts of that atom, on the face and under it, and found 29 minima that leave the other atoms on their sites. DFT relaxed the lowest few of each zone, and also started in up to three shallow holes where PET-MAD has no minimum. A zone's state is the lowest that ended there. Any structure in which whole planes of the film had slid was set aside, even if lower, since these values are for the unfaulted film. PET-MAD then tried 78 bands between near minima, and 48 pushes of the atom. A top is the highest saddle that DFT converged on the lowest route that was found between two states, and was followed down on both sides. A route may begin at any site on the face whose depth is less than −0.8 Å, since moves along the face are taken to be easier. A lower state or route may exist, and a hop this near the face needn't have the bulk's barrier.", "known_errors": ["Our check against measurements, mostly quoted ones, had only lone atoms in pure metals, with no halogen and only two on a lattice site. It added the interstitials' zero-point energies. For the deepest H's energy against the enthalpy of solution in the bulk, in 14 cases (H), rev-vdW-DF2 was off by a mean 0.11 eV (24% of their mean size), and by 21% in the changes between them, which met our mark. The first figure is 42% in RPBE, 52% in BEEF-vdW and 23% in r²SCAN+rVV10. For the face's state against the deepest, beside the enthalpy of segregation, in 15 cases (C, S, Si and H), rev-vdW-DF2 was off by a mean 0.29 eV (23% of their mean size), and by 56% in the changes between them, which missed our mark. The first figure is 25% in RPBE, 25% in BEEF-vdW and 30% in r²SCAN+rVV10. Those on a lattice site were off by 0.70 eV (50%) and 0.75 eV (79%), against measurements that we had marked beforehand as weak.", "For the barriers against measured ones, most of which are of diffusion in the bulk and were set beside the inner hop's, in 15 cases (C, H, N and O), rev-vdW-DF2 was off by a mean 0.24 eV (18% of their mean size), and by 34% in the changes between them, which missed our mark. The first figure is 17% in RPBE, 19% in BEEF-vdW and 19% in r²SCAN+rVV10.", "In random samples, the differences between a case's states and tops moved by a mean 0.01 eV (1% of their mean size) and at most 0.10 eV, in 174 cases, with two more k-points each way in rev-vdW-DF2. Lone atoms' formation energies then moved by a mean 0.01 eV (1% of their mean size) and at most 0.14 eV, in 171 cases. The Bader charges' grid wasn't tested.", "Our DFT code, a second code with its own datasets, differed on the energies between states and tops by a mean 0.02 eV (1% of their mean size) and at most 0.14 eV, in 122 cases, and in r²SCAN+rVV10 by a mean 0.02 eV (1% of their mean size) and at most 0.15 eV, in 122 cases. It didn't repeat the formation energies.", "On lattice sites, a larger slab moved those differences in rev-vdW-DF2 by a mean 0.11 eV (13% of their mean size) and at most 0.53 eV, in 18 cases, and the formation energies by a mean 0.09 eV (5% of their mean size) and at most 0.59 eV, in 20 cases.", "Between the atoms, a larger slab moved those differences in rev-vdW-DF2 by a mean 0.08 eV (4% of their mean size) and at most 0.37 eV, in 9 cases, and the formation energies by a mean 0.05 eV (4% of their mean size) and at most 0.20 eV, in 9 cases.", "With three times the starts, on the same potential, 1 of 119 states and 1 of 15 tops were new or over 0.05 eV lower."], "states": {"on the face": {"mean_formation_energy_eV": {"from": "H2O less H2, in the gas", "rev-vdW-DF2": -0.31, "RPBE": 0.07, "BEEF-vdW": -0.12, "r²SCAN+rVV10": -0.36, "range": "0.43 eV, 200% of their mean size", "signs": "differ"}, "in_rev-vdW-DF2": {"depth_Å": -1.41, "height_over_the_clean_face's_outermost_atoms_Å": 1.2, "nearest_neighbours_Å": {"Co": [1.85, 1.85, 1.85]}, "nearest_other_guest_Å": 4.28, "bader_charge_e": -0.87, "largest_move_of_a_film_atom_Å": 0.06, "strain_energy_of_the_film_without_its_guests_on_the_structures_mesh_eV": 0.12, "change_of_the_cell's_moment_μB": 0.0, "wavenumbers_cm-1": "375 377 498", "it_and_its_neighbours_Å": "O 0.00 0.00 1.20; Co 0.00 1.45 0.06; Co 1.26 -0.73 0.06; Co -1.26 -0.73 0.06; O 3.71 -2.14 1.17"}}, "shallow": {"energy_over_that_on_the_face_eV": {"rev-vdW-DF2": 2.34, "RPBE": 2.46, "BEEF-vdW": 2.41, "r²SCAN+rVV10": 2.6, "range": "0.26 eV, 11% of their mean size", "signs": "agree"}, "in_rev-vdW-DF2": {"depth_Å": 0.53, "height_over_the_clean_face's_outermost_atoms_Å": -0.69, "nearest_neighbours_Å": {"Co": [1.79, 1.85, 1.85, 1.97, 1.97, 2.03]}, "nearest_other_guest_Å": 3.59, "bader_charge_e": -1.06, "largest_move_of_a_film_atom_Å": 0.29, "strain_energy_of_the_film_without_its_guests_on_the_structures_mesh_eV": 1.11, "change_of_the_cell's_moment_μB": -0.7, "wavenumbers_cm-1": "383 490 558", "it_and_its_neighbours_Å": "O 0.00 0.00 -0.69; Co -1.32 0.77 0.25; Co 1.46 0.78 0.13; Co 0.05 -1.65 0.13; Co -1.26 -0.77 -1.99; Co 0.04 1.48 -1.99; Co 1.34 -0.78 -2.00; O -2.58 1.49 1.32"}}, "deep": {"energy_over_that_on_the_face_eV": {"rev-vdW-DF2": 2.47, "RPBE": 2.54, "BEEF-vdW": 2.5, "r²SCAN+rVV10": 2.43, "range": "0.11 eV, 4% of their mean size", "signs": "agree"}, "in_rev-vdW-DF2": {"depth_Å": 2.77, "height_over_the_clean_face's_outermost_atoms_Å": -2.87, "nearest_neighbours_Å": {"Co": [1.9, 1.9, 1.9, 1.9, 1.9, 1.91]}, "nearest_other_guest_Å": 4.41, "bader_charge_e": -1.06, "largest_move_of_a_film_atom_Å": 0.22, "strain_energy_of_the_film_without_its_guests_on_the_structures_mesh_eV": 1.03, "change_of_the_cell's_moment_μB": 0.3, "wavenumbers_cm-1": "470 487 494", "it_and_its_neighbours_Å": "O 0.00 0.00 -2.87; Co 1.34 -0.77 -1.77; Co -1.35 -0.77 -1.78; Co -0.01 1.56 -1.78; Co 1.32 0.78 -4.00; Co -0.01 -1.53 -4.00; Co -1.34 0.77 -4.00; O 1.24 -0.71 1.30"}}}, "barriers": {"rates": "By transition-state theory for one atom, at kT/h over the highest in free energy of the top and the two states, with no tunnelling or count of equivalent paths. Only that atom vibrates, harmonically and as in rev-vdW-DF2, with modes under 50 cm⁻¹ raised to that. At a top it has the two modes across its own motion.", "°C": [200, 300, 400], "from the face to the shallow state": "Unknown, which doesn't show that it's high. The path has a hump, at which no saddle was found.", "from the shallow state to the deep state": {"route": "PET-MAD's route has 5 saddles, of which DFT tried the highest 4. DFT tried the tops of 3 routes.", "inward": {"barrier_eV": {"rev-vdW-DF2": 1.54, "RPBE": 1.38, "BEEF-vdW": 1.46, "r²SCAN+rVV10": 1.33, "range": "0.21 eV, 15% of their mean size"}, "rev-vdW-DF2_zero_point_change_to_the_top_eV": -0.01, "rev-vdW-DF2_prefactor_at_300_°C_per_s": "6.0e+12", "log10_rate_constant_per_s": {"rev-vdW-DF2": [-3.5, -0.7, 1.3], "RPBE": [-1.9, 0.7, 2.5], "BEEF-vdW": [-2.7, 0.0, 1.9], "r²SCAN+rVV10": [-1.3, 1.1, 2.9], "range": [2.2, 1.8, 1.6]}}, "outward": {"barrier_eV": {"rev-vdW-DF2": 1.4, "RPBE": 1.3, "BEEF-vdW": 1.37, "r²SCAN+rVV10": 1.5, "range": "0.20 eV, 14% of their mean size"}, "rev-vdW-DF2_zero_point_change_to_the_top_eV": -0.01, "rev-vdW-DF2_prefactor_at_300_°C_per_s": "6.3e+12", "log10_rate_constant_per_s": {"rev-vdW-DF2": [-2.1, 0.5, 2.4], "RPBE": [-1.0, 1.4, 3.1], "BEEF-vdW": [-1.7, 0.8, 2.6], "r²SCAN+rVV10": [-3.1, -0.3, 1.6], "range": [2.1, 1.7, 1.5]}}, "top_in_rev-vdW-DF2": {"height_over_the_clean_face's_outermost_atoms_Å": -1.75, "nearest_neighbours_Å": {"Co": [1.75, 1.75, 1.75, 1.93, 2.16]}, "nearest_other_guest_Å": 4.84, "bader_charge_e": -0.95, "largest_move_of_a_film_atom_Å": 0.32, "strain_energy_of_the_film_without_its_guests_on_the_structures_mesh_eV": 1.88, "change_of_the_cell's_moment_μB": -0.8, "wavenumbers_cm-1": "662 668", "it_and_its_neighbours_Å": "O 0.00 0.00 -1.75; Co 1.50 0.87 -1.95; Co -1.50 0.87 -1.95; Co 0.00 -1.73 -2.03; Co 0.00 0.02 0.18; Co 0.00 0.01 -3.91; O -3.71 0.78 1.27"}, "minima_on_its_two_sides_in_rev-vdW-DF2": {"outer": {"is": "shallow", "depth_Å": 1.43, "eV_against_the_top_on_the_structures_mesh": -0.75}, "inner": {"is": "deep", "depth_Å": 2.6, "eV_against_the_top_on_the_structures_mesh": -0.59}}}}, "doubts": ["Some of these results are doubtful; see the notes after them."], "notes_on_the_results": {"doubts": ["The top before the deep state may be too high, as another route couldn't be settled in DFT. Its proposed saddle didn't converge."]}, "run_times": ["rev-vdW-DF2 single points on a crystal at several volumes in VASP (2 atoms): 432 s on 16 vCPUs (AMD EPYC).", "RPBE single points on a crystal at several volumes in VASP (2 atoms): 76 s on 16 vCPUs (AMD EPYC).", "BEEF-vdW single points on a crystal at several volumes in VASP (2 atoms): 399 s on 16 vCPUs (AMD EPYC).", "r²SCAN+rVV10 single points on a crystal at several volumes in VASP (2 atoms): 214 s on 16 vCPUs (AMD EPYC).", "a search with the learned potential PET-MAD, 8 runs (54 to 56 atoms): 11 to 2,437 s each on 16 vCPUs (AMD EPYC, Intel Xeon).", "rev-vdW-DF2 relaxation of a slab in VASP, with the learned potential PET-MAD choosing the steps, 17 runs (54 to 56 atoms): 1,884 to 5,499 s each on 16 vCPUs (AMD EPYC, Intel Xeon).", "rev-vdW-DF2 single point on a slab in VASP, with Bader's charges by critic2, 8 runs (54 to 56 atoms): 1,711 to 3,623 s each on 16 vCPUs (AMD EPYC, Intel Xeon).", "RPBE, BEEF-vdW and r²SCAN+rVV10 single points on a slab in VASP, 5 runs (54 to 56 atoms): 6,873 to 12,489 s each on 16 vCPUs (AMD EPYC).", "rev-vdW-DF2 test for spin, force constants of a guest, and single point without it in VASP, 5 runs (56 atoms): 3,355 to 6,053 s each on 16 vCPUs (AMD EPYC, Intel Xeon).", "rev-vdW-DF2 search for a saddle in VASP, with the learned potential PET-MAD choosing the steps, 9 runs (56 atoms): 4,387 to 13,556 s each on 16 vCPUs (AMD EPYC, Intel Xeon).", "rev-vdW-DF2 relaxations from a saddle's two sides in VASP, with the learned potential PET-MAD choosing the steps, 2 runs (56 atoms): 9,508 to 10,158 s each on 16 vCPUs (AMD EPYC).", "rev-vdW-DF2 band between two minima in VASP, with the learned potential PET-MAD choosing the steps (56 atoms): 29,409 s on 32 vCPUs (Intel Xeon).", "rev-vdW-DF2 relaxation of a molecule, and its single points in four functionals, in VASP, 2 runs (2 to 3 atoms): 132 to 209 s each on 16 vCPUs (AMD EPYC)."]}